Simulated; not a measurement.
{"material": "Au(111) on K-ended KMgF₃(001) (cubic perovskite structure)", "family": "metal films on oxides and halides", "design": {"metal": "Au(111)", "substrate": "KMgF3(001):K"}, "interface": "Au(111) on K-ended KMgF₃(001) (cubic perovskite structure)", "metal_structure": "fcc", "model": "A clean film on a clean face, at 0 K. It is strained to a common cell with at least six of its atoms to a layer, and never to a smaller one or a multiple of that, even where the two lattices match, so it usually meets the face at many different sites. The work of adhesion is the work to part them, or twice the metal's surface energy if that is less. The contact angle follows from it by the Young–Dupré equation.", "method": "r²SCAN+rVV10 with PAW, in the DFT code. The learned potential PET-MAD searched for the face's reconstruction and the film's placing, and DFT relaxed the lowest that it found, with the ceramic's lower half held and the film's outer layers rigid. There is no dipole correction. Each material's crystal, the ceramic's surface energy and the metal's were calculated once beforehand, and aren't among this design's timed runs. The crystals are from the DFT code, and a surface energy whose method isn't given above is from the DFT code.", "check_against_measurements": {"summary": "The work of adhesion was compared with published wetting, mostly read at second hand (Harding 1970, Ogino 1973, Li 1992, Gladkikh 2015, and others). Nearly all is of liquid drops, whose works were divided by 0.78, the median ratio of the liquids' measured tensions to the calculated surface energies. On 46 pairs, changes were 0.73 J/m² off, against 0.84 for predicting none, but changes of substrate alone were no better than predicting none, and Fe, Co and Ni on silica came out about 1 J/m² too low. So the least change is supported only for a change of metal. A single contact angle, fitted to all pairs, does better, at 0.60. Pairs that reacted in the laboratory were left out, though some are allowed here, such as Ti on MgO. The angle was not scored, and the height and the barrier are unchecked. Three pairs that were found later, on Y₂O₃ and BaTiO₃, were missed by 0.4 to 0.6 J/m², and leave those figures nearly as they are. Only 16 of the listed crystals were compared, so the rest are unchecked, as are films of Sb, Bi and compounds.", "properties": {"work of adhesion": {"bar": "missed, with an error in a change of 0.73 J/m² where at most 0.45 was allowed, and 73% of signs right where 80% were needed", "least_change_taken_as_resolved": "0.8 J/m²"}}, "failed": {"a work of adhesion's change between two substrates": "an error in a change of 0.68 J/m², against a bar of 0.45 and 0.60 for predicting no change"}}, "warnings": ["This face's ending names its highest atoms, or an ionic crystal's highest cation, which needn't make up its whole outer plane."], "work_of_adhesion_J_per_m2": 0.36, "work_to_part_J_per_m2": 0.36, "work_to_part_before_sides_relax_J_per_m2": 0.37, "work_to_part_by_PET_MAD_J_per_m2": 0.12, "given_back_as_sides_relax_J_per_m2": {"film": 0.01, "ceramic": 0.0}, "contact_angle_degrees": 135, "metal_surface_energy_J_per_m2": 1.22, "ceramic_surface_energy_mean_of_both_faces_J_per_m2": 0.71, "first_layer_above_highest_ceramic_atom_angstrom": 3.03, "first_layer_to_nearest_ceramic_atom": {"Au–K": {"least_angstrom": 3.25, "mean_angstrom": 3.54, "film_atoms": 13, "film_atoms_near_the_least": 8, "near_means_within_angstrom": 0.35}, "Au–F": {"least_angstrom": 2.97, "mean_angstrom": 3.43, "film_atoms": 13, "film_atoms_near_the_least": 4, "near_means_within_angstrom": 0.35}, "Au–Mg": {"least_angstrom": 4.94, "mean_angstrom": 5.27, "film_atoms": 13, "film_atoms_near_the_least": 8, "near_means_within_angstrom": 0.35}}, "in_the_top_angstrom_of_a_cell_of_the_bare_face": "1 F and 1 K", "area_angstrom2": 94.2, "film_principal_strains": [0.0569, -0.0583], "angle_as_laid_between_film_shortest_in_plane_bond_and_face_shortest_repeat_degrees": 6.3, "k_mesh": [4, 2, 1], "electron_barrier_with_HSE06_edges_eV": 5.89, "ceramic_HSE06_gap_on_its_mesh_eV": 9.71, "barrier_range_over_the_middle_atoms_eV": 0.11, "barrier_definition": "The bulk's HSE06 conduction edge, lined up on the electrostatic potential at the slab's middle atoms, less the slab's r²SCAN+rVV10 Fermi level. The range is the span of those atoms' line-ups. That span is between single sites of a thin, relaxed slab, and isn't the mean's error. In 173 test designs the innermost atoms alone moved the mean by at most about 0.25 eV.", "crystals": ["KMgF₃ is indexed in Pm-3m, with a = 3.962 Å, as DFT relaxed it. It started from the Crystallography Open Database's entry 9006966, which PET-MAD relaxed first."], "structure_relaxed_by_PET_MAD": {"cell_angstrom": [[-7.924, 0.0, 0.0], [-3.962, -11.886, 0.0], [0.0, 0.0, 31.576]], "elements": ["K", "K", "K", "K", "K", "K", "F", "F", "F", "F", "F", "F", "Mg", "Mg", "Mg", "Mg", "Mg", "Mg", "F", "F", "F", "F", "F", "F", "F", "F", "F", "F", "F", "F", "K", "K", "K", "K", "K", "K", "F", "F", "F", "F", "F", "F", "Mg", "Mg", "Mg", "Mg", "Mg", "Mg", "F", "F", "F", "F", "F", "F", "F", "F", "F", "F", "F", "F", "K", "K", "K", "K", "K", "K", "F", "F", "F", "F", "F", "F", "Mg", "Mg", "Mg", "Mg", "Mg", "Mg", "F", "F", "F", "F", "F", "F", "F", "F", "F", "F", "F", "F", "Au", "Au", "Au", "Au", "Au", "Au", "Au", "Au", "Au", "Au", "Au", "Au", "Au", "Au", "Au", "Au", "Au", "Au", "Au", "Au", "Au", "Au", "Au", "Au", "Au", "Au", "Au", "Au", "Au", "Au", "Au", "Au", "Au", "Au", "Au", "Au", "Au", "Au", "Au", "Au", "Au", "Au", "Au", "Au", "Au", "Au", "Au", "Au", "Au", "Au", "Au", "Au"], "positions_angstrom": [[-7.917, -7.929, 15.478], [-7.911, -3.967, 15.464], [-3.957, -7.923, 15.453], [-3.949, -3.96, 15.471], [-3.962, 0.001, 15.471], [-7.921, -0.011, 15.467], [-5.938, -9.9, 15.499], [-5.943, -5.948, 15.511], [-9.887, -9.901, 15.509], [-1.972, -5.944, 15.496], [-1.975, -1.983, 15.495], [-5.933, -1.979, 15.501], [-5.938, -9.906, 13.531], [-5.939, -5.944, 13.534], [-9.898, -9.905, 13.533], [-9.899, -5.943, 13.529], [-1.976, -1.981, 13.527], [-5.937, -1.981, 13.531], [-7.92, -9.905, 13.49], [-7.918, -5.945, 13.491], [-3.956, -9.908, 13.5], [-3.959, -5.943, 13.498], [-3.958, -1.983, 13.49], [-7.918, -1.98, 13.492], [-5.937, -7.924, 13.494], [-5.94, -3.964, 13.501], [-9.903, -7.926, 13.493], [-1.975, -3.963, 13.491], [-1.978, -0.0, 13.494], [-5.937, 0.001, 13.499], [-7.921, -7.926, 11.546], [-7.92, -3.964, 11.544], [-3.959, -7.926, 11.544], [-3.96, -3.965, 11.545], [-3.959, -0.001, 11.545], [0.004, -0.001, 11.545], [-5.939, -9.905, 11.514], [-5.94, -5.941, 11.514], [-9.905, -9.907, 11.514], [-1.981, -5.944, 11.513], [-1.979, -1.98, 11.512], [-5.942, -1.982, 11.514], [-5.943, -9.905, 9.528], [-5.943, -5.943, 9.528], [-9.905, -9.905, 9.528], [-1.981, -5.943, 9.528], [-1.981, -1.981, 9.528], [-5.943, -1.981, 9.528], [-7.924, -9.905, 9.528], [-7.924, -5.943, 9.528], [-3.962, -9.905, 9.528], [-3.962, -5.943, 9.528], [-3.962, -1.981, 9.528], [-7.924, -1.981, 9.528], [-5.943, -7.924, 9.528], [-5.943, -3.962, 9.528], [-9.905, -7.924, 9.528], [-1.981, -3.962, 9.528], [-1.981, 0.0, 9.528], [-5.943, 0.0, 9.528], [-7.924, -7.924, 7.5], [-7.924, -3.962, 7.5], [-3.962, -7.924, 7.5], [-3.962, -3.962, 7.5], [-3.962, 0.0, 7.5], [-7.924, 0.0, 7.5], [-5.943, -9.906, 7.549], [-5.943, -5.943, 7.549], [-9.905, -9.906, 7.549], [-9.905, -5.943, 7.549], [-1.981, -1.981, 7.549], [-5.943, -1.981, 7.549], [-5.943, -9.906, 5.614], [-5.943, -5.943, 5.614], [-9.905, -9.906, 5.614], [-9.905, -5.943, 5.614], [-1.981, -1.981, 5.614], [-5.943, -1.981, 5.614], [-7.924, -9.906, 5.5], [-7.924, -5.943, 5.5], [-3.962, -9.906, 5.5], [-3.962, -5.943, 5.5], [-3.962, -1.981, 5.5], [-7.924, -1.981, 5.5], [-5.943, -7.924, 5.5], [-5.943, -3.962, 5.5], [-9.905, -7.924, 5.5], [-1.981, -3.962, 5.5], [-1.981, -0.0, 5.5], [-5.943, -0.0, 5.5], [-11.813, -8.008, 18.876], [-9.066, -7.097, 18.823], [-14.246, -6.177, 18.758], [-11.512, -5.266, 18.843], [-12.116, -10.751, 18.853], [-9.379, -9.839, 18.76], [-14.561, -8.92, 18.808], [-12.422, -13.5, 18.831], [-9.683, -12.58, 18.818], [-14.856, -11.661, 18.854], [-12.736, -16.242, 18.856], [-17.909, -15.323, 18.819], [-15.166, -14.404, 18.833], [-13.472, -7.638, 21.283], [-10.711, -6.729, 21.303], [-7.962, -5.824, 21.284], [-13.16, -4.901, 21.281], [-13.767, -10.38, 21.299], [-11.012, -9.478, 21.294], [-8.283, -8.565, 21.276], [-14.07, -13.128, 21.298], [-11.328, -12.222, 21.294], [-16.518, -11.3, 21.28], [-14.378, -15.872, 21.3], [-11.629, -14.963, 21.294], [-16.814, -14.044, 21.29], [-15.137, -7.295, 23.709], [-12.394, -6.381, 23.709], [-9.651, -5.466, 23.709], [-6.908, -4.552, 23.709], [-15.442, -10.038, 23.709], [-12.699, -9.124, 23.709], [-9.956, -8.209, 23.709], [-15.746, -12.781, 23.709], [-13.004, -11.867, 23.709], [-10.26, -10.952, 23.709], [-16.051, -15.524, 23.709], [-13.308, -14.61, 23.709], [-10.565, -13.695, 23.709], [-11.683, -7.905, 26.076], [-8.94, -6.99, 26.076], [-14.121, -6.076, 26.076], [-11.378, -5.162, 26.076], [-11.988, -10.648, 26.076], [-9.245, -9.733, 26.076], [-14.426, -8.819, 26.076], [-12.292, -13.391, 26.076], [-9.549, -12.476, 26.076], [-14.731, -11.562, 26.076], [-12.597, -16.134, 26.076], [-17.778, -15.219, 26.076], [-15.035, -14.305, 26.076]]}, "structure_relaxed_by_DFT": {"cell_angstrom": [[-7.924, 0.0, 0.0], [-3.962, -11.886, 0.0], [0.0, 0.0, 31.576]], "elements": ["K", "K", "K", "K", "K", "K", "F", "F", "F", "F", "F", "F", "Mg", "Mg", "Mg", "Mg", "Mg", "Mg", "F", "F", "F", "F", "F", "F", "F", "F", "F", "F", "F", "F", "K", "K", "K", "K", "K", "K", "F", "F", "F", "F", "F", "F", "Mg", "Mg", "Mg", "Mg", "Mg", "Mg", "F", "F", "F", "F", "F", "F", "F", "F", "F", "F", "F", "F", "K", "K", "K", "K", "K", "K", "F", "F", "F", "F", "F", "F", "Mg", "Mg", "Mg", "Mg", "Mg", "Mg", "F", "F", "F", "F", "F", "F", "F", "F", "F", "F", "F", "F", "Au", "Au", "Au", "Au", "Au", "Au", "Au", "Au", "Au", "Au", "Au", "Au", "Au", "Au", "Au", "Au", "Au", "Au", "Au", "Au", "Au", "Au", "Au", "Au", "Au", "Au", "Au", "Au", "Au", "Au", "Au", "Au", "Au", "Au", "Au", "Au", "Au", "Au", "Au", "Au", "Au", "Au", "Au", "Au", "Au", "Au", "Au", "Au", "Au", "Au", "Au", "Au"], "positions_angstrom": [[-7.924, -7.924, 15.366], [-7.925, -3.956, 15.368], [-3.962, -7.921, 15.365], [-3.96, -3.959, 15.372], [-3.959, -0.004, 15.367], [-7.925, -0.006, 15.371], [-5.951, -9.896, 15.476], [-5.957, -5.95, 15.491], [-9.888, -9.905, 15.492], [-1.978, -5.946, 15.473], [-1.978, -1.982, 15.472], [-5.942, -1.976, 15.478], [-5.942, -9.904, 13.504], [-5.945, -5.943, 13.505], [-9.903, -9.906, 13.506], [-9.906, -5.943, 13.503], [-1.98, -1.981, 13.5], [-5.942, -1.98, 13.503], [-7.924, -9.905, 13.471], [-7.924, -5.943, 13.472], [-3.959, -9.905, 13.485], [-3.965, -5.942, 13.482], [-3.962, -1.981, 13.473], [-7.923, -1.981, 13.472], [-5.942, -7.922, 13.474], [-5.943, -3.963, 13.482], [-9.906, -7.926, 13.476], [-1.981, -3.962, 13.471], [-1.979, 0.001, 13.474], [-5.942, 0.002, 13.479], [-7.924, -7.924, 11.497], [-7.924, -3.962, 11.497], [-3.962, -7.924, 11.497], [-3.962, -3.962, 11.497], [-3.961, 0.001, 11.497], [0.0, 0.001, 11.498], [-5.94, -9.904, 11.51], [-5.942, -5.941, 11.51], [-9.907, -9.906, 11.51], [-1.983, -5.945, 11.51], [-1.981, -1.98, 11.508], [-5.942, -1.982, 11.51], [-5.943, -9.905, 9.528], [-5.943, -5.943, 9.528], [-9.905, -9.905, 9.528], [-1.981, -5.943, 9.528], [-1.981, -1.981, 9.528], [-5.943, -1.981, 9.528], [-7.924, -9.905, 9.528], [-7.924, -5.943, 9.528], [-3.962, -9.905, 9.528], [-3.962, -5.943, 9.528], [-3.962, -1.981, 9.528], [-7.924, -1.981, 9.528], [-5.943, -7.924, 9.528], [-5.943, -3.962, 9.528], [-9.905, -7.924, 9.528], [-1.981, -3.962, 9.528], [-1.981, 0.0, 9.528], [-5.943, 0.0, 9.528], [-7.924, -7.924, 7.5], [-7.924, -3.962, 7.5], [-3.962, -7.924, 7.5], [-3.962, -3.962, 7.5], [-3.962, 0.0, 7.5], [-7.924, 0.0, 7.5], [-5.943, -9.906, 7.549], [-5.943, -5.943, 7.549], [-9.905, -9.906, 7.549], [-9.905, -5.943, 7.549], [-1.981, -1.981, 7.549], [-5.943, -1.981, 7.549], [-5.943, -9.906, 5.614], [-5.943, -5.943, 5.614], [-9.905, -9.906, 5.614], [-9.905, -5.943, 5.614], [-1.981, -1.981, 5.614], [-5.943, -1.981, 5.614], [-7.924, -9.906, 5.5], [-7.924, -5.943, 5.5], [-3.962, -9.906, 5.5], [-3.962, -5.943, 5.5], [-3.962, -1.981, 5.5], [-7.924, -1.981, 5.5], [-5.943, -7.924, 5.5], [-5.943, -3.962, 5.5], [-9.905, -7.924, 5.5], [-1.981, -3.962, 5.5], [-1.981, -0.0, 5.5], [-5.943, -0.0, 5.5], [-11.864, -8.054, 18.609], [-9.124, -7.134, 18.517], [-14.296, -6.22, 18.428], [-11.559, -5.312, 18.544], [-12.165, -10.794, 18.562], [-9.423, -9.879, 18.423], [-14.598, -8.969, 18.494], [-12.474, -13.542, 18.516], [-9.732, -12.624, 18.49], [-14.904, -11.708, 18.569], [-12.788, -16.282, 18.564], [-17.958, -15.363, 18.508], [-15.212, -14.449, 18.528], [-13.508, -7.657, 20.913], [-10.73, -6.756, 20.935], [-7.979, -5.859, 20.904], [-13.189, -4.926, 20.905], [-13.79, -10.4, 20.93], [-11.022, -9.513, 20.924], [-8.306, -8.599, 20.889], [-14.088, -13.155, 20.928], [-11.346, -12.258, 20.916], [-16.549, -11.326, 20.9], [-14.405, -15.897, 20.93], [-11.65, -14.996, 20.918], [-16.837, -14.068, 20.911], [-15.104, -7.264, 23.262], [-12.361, -6.35, 23.262], [-9.618, -5.436, 23.262], [-6.875, -4.521, 23.262], [-15.409, -10.007, 23.262], [-12.666, -9.093, 23.262], [-9.923, -8.179, 23.262], [-15.714, -12.75, 23.262], [-12.971, -11.836, 23.262], [-10.228, -10.922, 23.262], [-16.019, -15.493, 23.262], [-13.276, -14.579, 23.262], [-10.532, -13.665, 23.262], [-11.65, -7.874, 25.629], [-8.907, -6.96, 25.629], [-14.088, -6.045, 25.629], [-11.345, -5.131, 25.629], [-11.955, -10.617, 25.629], [-9.212, -9.703, 25.629], [-14.393, -8.788, 25.629], [-12.26, -13.36, 25.629], [-9.517, -12.446, 25.629], [-14.698, -11.531, 25.629], [-12.564, -16.103, 25.629], [-17.746, -15.189, 25.629], [-15.003, -14.274, 25.629]]}, "run_times": ["search of a film's placings with PET-MAD (142 atoms): 78 s on 16 vCPUs (AMD EPYC).", "r²SCAN+rVV10 relaxation of a slab, 5 runs (52 to 142 atoms): 57 to 436 s each on 16 vCPUs (AMD EPYC).", "r²SCAN+rVV10 relaxation of a joined cell (142 atoms): 482 s on 16 vCPUs (AMD EPYC).", "r²SCAN+rVV10 relaxation of a bare slab, 2 runs (90 atoms): 71 to 159 s each on 16 vCPUs (AMD EPYC, Intel Xeon).", "r²SCAN+rVV10 relaxation of a bare film in the DFT code, 2 runs (52 atoms): 117 to 136 s each on 16 vCPUs (AMD EPYC).", "r²SCAN+rVV10 single point of a crystal (5 atoms): 4 s on 16 vCPUs (AMD EPYC).", "HSE06 single point of a crystal (5 atoms): 10 s on 16 vCPUs (AMD EPYC).", "r²SCAN+rVV10 single point of a joined cell (142 atoms): 148 s on 16 vCPUs (Intel Xeon)."]}